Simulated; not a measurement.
{"material": "amorphous Mg₀.₉Nb₀.₁O₁.₁₅ on Si₃Ge", "family": "amorphous insulators on silicon, germanium and other cubic channels", "design": {"channel": "Si3Ge", "host": "Mg", "guest": "Nb", "share": 0.1, "nitrogen": 0}, "what": "one cell of amorphous Mg₀.₉Nb₀.₁O₁.₁₅", "formula": "Mg52Nb6O67", "method": "Quenched from the melt with the learned potential PET-MAD, which also gave the vibrations, and relaxed with its cell in r²SCAN (our DFT code). The gap with vibrations is from one snapshot, so its difference from the gap at rest is noisy. A gap is at Γ. It passes over one filled level for every 20 anions, and up to as many empty ones that are spread over fewer than ten atoms. The optical permittivity is from r²SCAN in VASP.", "check_against_measurements": {"summary": "This method failed its check, against internal photoemission from one group on 12 channels and photoemission from seven groups on silicon. Between channels, a change in the insulator's conduction edge over the channel's valence edge was 0.68 eV off (root mean square), where 0.5 was allowed and predicting no change gives 0.70. A change of insulator was 0.69 eV off for electrons, against 0.64, and 0.87 for holes, against 0.92. Without silica, both were about twice as far off as predicting no change. Against internal photoemission, the conduction edges of insulators other than silica lay 0.5 eV too low on silicon, on average, and 0.5 eV too high on germanium. Barriers for holes were 0.7 eV too high on average, and Al₂O₃'s and HfO₂'s on silicon 0.9 to 2.3 eV too high. Nine of the alloy channels weren't compared, SiGe among them. The channel's gap, which the barrier for electrons subtracts, is unchecked, as are the density, the permittivity and the bonds.", "properties": {}}, "caveats": ["By our own rule, a cell is partly crystallised if its cations' strongest Bragg peak is over half a perfect crystal's. Glassy ones have 0.15 to 0.4 of it, and some lie between.", "The hybrid's gaps of these glasses can miss those of real films by about 2 eV either way. Silica's is 9.9 eV against a measured 8.9 (Afanas'ev and Stesmans, 2000)."], "quench_ps": 14.4, "partly_crystallised": false, "density_g_cm3": 3.328, "optical_permittivity_zz": 3.161, "gap_ev": {"r2scan": 3.93, "hse06": 4.837, "dielectric_dependent_pbe0": 6.219, "dielectric_dependent_pbe0_with_vibrations": 5.878}, "cations": {"Mg": {"anions_around": 4.75, "median_bond_angstrom": 2.029}, "Nb": {"anions_around": 5.667, "median_bond_angstrom": 1.981}}, "largest_force_left_ev_angstrom": 0.074, "structure_from_learned_potential": {"lattice_angstrom": [[11.321, 0.0, 0.0], [0.0, 11.321, 0.0], [0.0, 0.0, 11.321]], "sites_fractional": [["Mg", 0.873, 0.8982, 0.7981], ["O", 0.8973, 0.6873, 0.5117], ["O", 0.8597, 0.1992, 0.5782], ["O", 0.5286, 0.459, 0.7425], ["Mg", 0.5451, 0.2759, 0.4592], ["O", 0.4, 0.8951, 0.5965], ["O", 0.9886, 0.7512, 0.8269], ["Mg", 0.2235, 0.6764, 0.5785], ["Mg", 0.1649, 0.1178, 0.7925], ["Mg", 0.9068, 0.6594, 0.6974], ["Mg", 0.2594, 0.2436, 0.5531], ["O", 0.2247, 0.8041, 0.2069], ["O", 0.3479, 0.0169, 0.9164], ["Mg", 0.1486, 0.244, 0.1242], ["O", 0.9893, 0.4943, 0.9198], ["Mg", 0.9146, 0.1367, 0.7321], ["O", 0.4531, 0.6876, 0.291], ["O", 0.8026, 0.5122, 0.7026], ["O", 0.2905, 0.477, 0.2541], ["O", 0.7759, 0.0318, 0.7447], ["O", 0.1142, 0.8164, 0.6102], ["Mg", 0.0008, 0.8587, 0.4866], ["O", 0.1134, 0.6563, 0.0154], ["Mg", 0.4896, 0.7494, 0.5949], ["O", 0.72, 0.7816, 0.3417], ["Mg", 0.741, 0.0475, 0.5775], ["Nb", 0.4778, 0.9453, 0.0076], ["O", 0.8832, 0.13, 0.0367], ["Mg", 0.7004, 0.4354, 0.1803], ["O", 0.121, 0.2467, 0.6869], ["Mg", 0.773, 0.2434, 0.9413], ["Mg", 0.464, 0.6701, 0.1174], ["O", 0.8422, 0.9279, 0.4953], ["Mg", 0.6467, 0.5891, 0.7343], ["Mg", 0.1372, 0.4356, 0.3256], ["O", 0.5268, 0.7152, 0.7575], ["Mg", 0.6072, 0.1615, 0.1575], ["Mg", 0.0108, 0.2918, 0.5545], ["Nb", 0.497, 0.292, 0.7403], ["O", 0.878, 0.6726, 0.1092], ["Mg", 0.7617, 0.9985, 0.0495], ["Mg", 0.8954, 0.2118, 0.1859], ["Mg", 0.6131, 0.6219, 0.3194], ["O", 0.7661, 0.5367, 0.3245], ["O", 0.4336, 0.2282, 0.3226], ["Mg", 0.8236, 0.4849, 0.8807], ["O", 0.0145, 0.5646, 0.2746], ["Mg", 0.3516, 0.0808, 0.2825], ["O", 0.1736, 0.5826, 0.4374], ["Mg", 0.0248, 0.0587, 0.9756], ["O", 0.0243, 0.3415, 0.1956], ["Nb", 0.1157, 0.5985, 0.8486], ["O", 0.7977, 0.8573, 0.9529], ["O", 0.6359, 0.1285, 0.4649], ["Mg", 0.3396, 0.1676, 0.9962], ["O", 0.4975, 0.1197, 0.7014], ["Mg", 0.0908, 0.1409, 0.3662], ["O", 0.5481, 0.347, 0.1359], ["Mg", 0.6316, 0.0839, 0.8169], ["O", 0.4613, 0.9543, 0.3336], ["O", 0.7709, 0.3006, 0.2638], ["O", 0.1437, 0.193, 0.952], ["Mg", 0.6613, 0.7947, 0.8354], ["O", 0.9254, 0.4226, 0.4811], ["Mg", 0.9588, 0.7787, 0.0005], ["O", 0.3153, 0.087, 0.481], ["Mg", 0.1064, 0.9314, 0.2091], ["Mg", 0.4055, 0.9783, 0.7515], ["O", 0.6564, 0.3773, 0.5454], ["O", 0.2341, 0.9893, 0.7107], ["Mg", 0.5961, 0.5005, 0.9856], ["O", 0.4172, 0.3175, 0.5848], ["O", 0.1415, 0.2927, 0.4351], ["O", 0.3865, 0.6157, 0.5544], ["O", 0.6192, 0.5916, 0.1394], ["O", 0.2351, 0.7234, 0.8222], ["O", 0.3106, 0.3056, 0.1022], ["O", 0.5932, 0.8473, 0.0945], ["O", 0.6561, 0.2622, 0.7921], ["O", 0.3872, 0.7979, 0.01], ["O", 0.641, 0.1094, 0.9907], ["Mg", 0.8533, 0.9656, 0.3202], ["Mg", 0.0207, 0.56, 0.5099], ["O", 0.2472, 0.8105, 0.4387], ["Mg", 0.0622, 0.3376, 0.8433], ["Mg", 0.352, 0.5776, 0.3873], ["Mg", 0.4959, 0.0159, 0.498], ["O", 0.4287, 0.5545, 0.985], ["O", 0.3982, 0.2807, 0.8716], ["O", 0.4941, 0.4531, 0.3697], ["Mg", 0.9006, 0.4256, 0.3088], ["Mg", 0.7736, 0.3329, 0.6746], ["O", 0.743, 0.4009, 0.0088], ["O", 0.6382, 0.6395, 0.5327], ["O", 0.7756, 0.7774, 0.6972], ["O", 0.0949, 0.0093, 0.4767], ["O", 0.697, 0.6233, 0.9009], ["Nb", 0.236, 0.9441, 0.5427], ["O", 0.4445, 0.0727, 0.1193], ["Nb", 0.7415, 0.7861, 0.5215], ["Nb", 0.4181, 0.3664, 0.2368], ["Mg", 0.7887, 0.2091, 0.4129], ["Mg", 0.1204, 0.8635, 0.7742], ["O", 0.6201, 0.8915, 0.551], ["O", 0.8933, 0.2893, 0.8143], ["Mg", 0.7222, 0.71, 0.0543], ["O", 0.0737, 0.9072, 0.0388], ["Mg", 0.3581, 0.8229, 0.3113], ["O", 0.9878, 0.835, 0.3086], ["Mg", 0.4007, 0.6774, 0.8638], ["Mg", 0.8722, 0.682, 0.2838], ["Mg", 0.7669, 0.5061, 0.5035], ["Mg", 0.3329, 0.4165, 0.9627], ["O", 0.2062, 0.4604, 0.8575], ["O", 0.0156, 0.0126, 0.8071], ["O", 0.0707, 0.5797, 0.6808], ["O", 0.9251, 0.1222, 0.3283], ["O", 0.1805, 0.0948, 0.2233], ["Mg", 0.5022, 0.4843, 0.5621], ["O", 0.72, 0.0237, 0.2184], ["Mg", 0.1257, 0.7034, 0.3104], ["O", 0.5516, 0.931, 0.8565], ["Mg", 0.0008, 0.5458, 0.0965], ["Mg", 0.609, 0.9004, 0.2648], ["Mg", 0.2136, 0.7945, 0.0368]]}, "structure_after_r2scan": {"lattice_angstrom": [[11.39, -0.061, 0.011], [-0.061, 11.178, 0.033], [0.011, 0.033, 11.341]], "sites_fractional": [["Mg", 0.8728, 0.8966, 0.7997], ["O", 0.8954, 0.6873, 0.5129], ["O", 0.8596, 0.1983, 0.5775], ["O", 0.5282, 0.4574, 0.7397], ["Mg", 0.5464, 0.2764, 0.4571], ["O", 0.3974, 0.8935, 0.5971], ["O", 0.989, 0.7504, 0.8265], ["Mg", 0.2264, 0.6717, 0.5874], ["Mg", 0.1653, 0.1184, 0.7927], ["Mg", 0.906, 0.6578, 0.6975], ["Mg", 0.2587, 0.2442, 0.5508], ["O", 0.2233, 0.8095, 0.2087], ["O", 0.3472, 0.0154, 0.9162], ["Mg", 0.15, 0.2484, 0.1247], ["O", 0.9891, 0.4941, 0.921], ["Mg", 0.9164, 0.1363, 0.7306], ["O", 0.4559, 0.6922, 0.2895], ["O", 0.8012, 0.5109, 0.7034], ["O", 0.2921, 0.4772, 0.2575], ["O", 0.7759, 0.0315, 0.7473], ["O", 0.1134, 0.8138, 0.6074], ["Mg", 0.9986, 0.8641, 0.4885], ["O", 0.1162, 0.659, 0.012], ["Mg", 0.4904, 0.7498, 0.5963], ["O", 0.7229, 0.7842, 0.3428], ["Mg", 0.7389, 0.0485, 0.5803], ["Nb", 0.4784, 0.9477, 0.0059], ["O", 0.8793, 0.129, 0.0351], ["Mg", 0.7028, 0.4351, 0.1816], ["O", 0.1185, 0.247, 0.6876], ["Mg", 0.7726, 0.2411, 0.9391], ["Mg", 0.4713, 0.6766, 0.1146], ["O", 0.8405, 0.9306, 0.497], ["Mg", 0.647, 0.5875, 0.7355], ["Mg", 0.1385, 0.4396, 0.3285], ["O", 0.5277, 0.7133, 0.7575], ["Mg", 0.6026, 0.1589, 0.1558], ["Mg", 0.011, 0.293, 0.5554], ["Nb", 0.4956, 0.2901, 0.7381], ["O", 0.8803, 0.6698, 0.11], ["Mg", 0.7597, 0.9962, 0.0501], ["Mg", 0.8947, 0.2139, 0.1828], ["Mg", 0.6129, 0.6193, 0.3202], ["O", 0.768, 0.5384, 0.3251], ["O", 0.4324, 0.2323, 0.3221], ["Mg", 0.8243, 0.4826, 0.8815], ["O", 0.0171, 0.5689, 0.2785], ["Mg", 0.3505, 0.0831, 0.2855], ["O", 0.1752, 0.5835, 0.4416], ["Mg", 0.0216, 0.06, 0.9751], ["O", 0.0249, 0.3473, 0.191], ["Nb", 0.1154, 0.5971, 0.8478], ["O", 0.7979, 0.8551, 0.9545], ["O", 0.637, 0.1285, 0.4638], ["Mg", 0.3358, 0.1665, 0.9976], ["O", 0.4993, 0.1159, 0.6965], ["Mg", 0.0888, 0.1421, 0.3661], ["O", 0.5499, 0.3453, 0.1341], ["Mg", 0.6299, 0.0815, 0.815], ["O", 0.4624, 0.9574, 0.3345], ["O", 0.7747, 0.3021, 0.2654], ["O", 0.1427, 0.1933, 0.9534], ["Mg", 0.6607, 0.794, 0.8359], ["O", 0.9259, 0.4229, 0.4812], ["Mg", 0.9607, 0.7771, 0.0004], ["O", 0.3165, 0.0878, 0.4794], ["Mg", 0.1041, 0.9351, 0.2097], ["Mg", 0.4038, 0.9758, 0.7514], ["O", 0.6564, 0.3766, 0.5458], ["O", 0.2335, 0.9892, 0.7107], ["Mg", 0.5969, 0.4958, 0.9888], ["O", 0.4174, 0.3169, 0.5829], ["O", 0.1402, 0.2942, 0.4352], ["O", 0.3883, 0.615, 0.5537], ["O", 0.6205, 0.5896, 0.1407], ["O", 0.238, 0.7174, 0.8075], ["O", 0.3124, 0.3082, 0.1012], ["O", 0.5877, 0.8424, 0.0946], ["O", 0.6536, 0.2609, 0.7933], ["O", 0.3848, 0.7975, 0.0075], ["O", 0.6349, 0.1012, 0.9904], ["Mg", 0.8481, 0.963, 0.3203], ["Mg", 0.0205, 0.5628, 0.5107], ["O", 0.2472, 0.8127, 0.4362], ["Mg", 0.0606, 0.3367, 0.8437], ["Mg", 0.3533, 0.5809, 0.388], ["Mg", 0.496, 0.016, 0.4995], ["O", 0.4322, 0.5537, 0.9851], ["O", 0.3954, 0.2766, 0.8682], ["O", 0.499, 0.4576, 0.3665], ["Mg", 0.9018, 0.4281, 0.3099], ["Mg", 0.7726, 0.331, 0.6747], ["O", 0.7449, 0.3975, 0.0108], ["O", 0.6381, 0.6377, 0.5319], ["O", 0.7757, 0.7765, 0.6976], ["O", 0.0958, 0.0143, 0.4815], ["O", 0.6971, 0.6205, 0.9016], ["Nb", 0.2362, 0.9437, 0.5421], ["O", 0.4411, 0.0732, 0.1192], ["Nb", 0.7409, 0.7862, 0.5228], ["Nb", 0.421, 0.3708, 0.2348], ["Mg", 0.7906, 0.2073, 0.4115], ["Mg", 0.12, 0.862, 0.7706], ["O", 0.6189, 0.8903, 0.5526], ["O", 0.8922, 0.2886, 0.8138], ["Mg", 0.7257, 0.7064, 0.0539], ["O", 0.0719, 0.9094, 0.0409], ["Mg", 0.3584, 0.8261, 0.309], ["O", 0.9876, 0.8376, 0.3115], ["Mg", 0.4006, 0.6781, 0.8638], ["Mg", 0.8743, 0.6835, 0.2845], ["Mg", 0.7686, 0.5063, 0.5035], ["Mg", 0.3344, 0.4163, 0.9586], ["O", 0.2052, 0.4583, 0.8581], ["O", 0.0156, 0.0118, 0.8072], ["O", 0.0667, 0.5749, 0.6824], ["O", 0.9258, 0.1201, 0.3238], ["O", 0.181, 0.0989, 0.2249], ["Mg", 0.5057, 0.4861, 0.5601], ["O", 0.717, 0.0222, 0.217], ["Mg", 0.1272, 0.7093, 0.3172], ["O", 0.5492, 0.9287, 0.8547], ["Mg", 0.0052, 0.5439, 0.0989], ["Mg", 0.6061, 0.8964, 0.2653], ["Mg", 0.214, 0.7995, 0.0408]]}, "run_times": ["r²SCAN and HSE06 on the channel's crystal in our DFT code (8 atoms): 120 s on 16 vCPUs (Intel Xeon).", "melt, quench and vibrations of the glass with PET-MAD, 6 runs (125 atoms): 2,268 to 2,381 s each on 4 vCPUs (AMD EPYC).", "r²SCAN relaxation of the glass in our DFT code, 6 runs (125 atoms): 158 to 848 s each on 16 vCPUs (Intel Xeon).", "levels of the glass in our DFT code, once with HSE06 and twice with dielectric-dependent PBE0, 6 runs (125 atoms): 310 to 612 s each on 16 vCPUs (AMD EPYC, Intel Xeon).", "melt and quench of the insulator on the channel with PET-MAD, 10 runs (243 atoms): 955 to 2,153 s each on 16 vCPUs (AMD EPYC, Intel Xeon).", "r²SCAN relaxation of the stack in our DFT code, 10 runs (243 atoms): 120 to 474 s each on 16 vCPUs (AMD EPYC, Intel Xeon)."]}